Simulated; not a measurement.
{"formula": "CaWO4", "space_group": "I4_1/a", "property": "the electronic and static permittivities, Born charges and optical vibrations at Γ", "method": {"name": "the dielectric response, starting from the crystal as relaxed in PBE0", "program": "our DFT code", "run_in": "PBE0", "as_run": ["Our DFT code calculated the response to a field and the vibrations at Γ by perturbation theory in PBE0, for the relaxed crystal. The force constants come from a coarser k-mesh than usual, and are corrected by the change that r²SCAN shows between the two."], "by_quantity": ["birefringence: PBE0, of the electrons alone, at long wavelengths; in size", "refractive index: PBE0, of the electrons alone, at long wavelengths"], "in_general": "Perturbation theory gives the electronic permittivity and, except in most magnets, the Born charges. Where it can't take the ground state's functional, another stands in. Harmonic vibrations give the ions' part. Against measurements, r²SCAN's electronic permittivity was typically 5% off (HSE06's 2%), at worst 31% high or 66% low, and the top frequency 3%. Across 120 crystals, r²SCAN's static permittivity was typically 4% off below 20, and 21% above. Our DFT code gives the electrons' response and force constants. A repeat uses VASP. Our own scripts take slopes where runs give only forces or Berry phases, impose symmetry and sum rules, find the modes, and apply Gonze and Lee's formulas."}, "notes": ["Our DFT code calculated the response to a field and the vibrations at Γ by perturbation theory in PBE0, for the relaxed crystal. The force constants come from a coarser k-mesh than usual, and are corrected by the change that r²SCAN shows between the two."], "structure": {"origin_choice": 2, "cell": {"a": 5.259, "c": 11.399}, "sites": [["Ca", "4a", 0, 0.25, 0.125], ["W", "4b", 0, 0.25, 0.625], ["O", "16f", 0.1505, 0.0094, 0.7102]], "relaxed_in": "PBE0", "starting_structure": "a measured one from the Crystallography Open Database"}, "values": {"electronic_permittivity": 3.39, "static_permittivity": 10.4, "refractive_index": 1.841, "birefringence": 0.009, "lowest_optical_vibration_at_Γ_in_cm⁻¹": 85, "highest_vibration_at_Γ_without_the_longitudinal_shift_in_cm⁻¹": 949, "highest_vibration_at_Γ_with_the_longitudinal_shift_in_cm⁻¹": 949}, "notes_on_the_results": {"notes": ["Electronic permittivity ε∞, with the ions held: 3.38 in the plane of a and b and 3.41 along c, with a mean of 3.39. Well below the gap and above the vibrations, the mean gives a refractive index of 1.841, and the birefringence is 0.009, with the higher index for a field along c.", "Born charges in e, as means over directions: Ca +2.79, W +4.67, O −1.87 (principal values −3.26, −1.23 and −1.10).", "Static permittivity, with the ions free and the cell held: 10.9 in the plane of a and b and 9.43 along c, with a mean of 10.4. Of the 7.01 that the ions add to the mean, 3.33 comes from the vibration at 190 cm⁻¹ (kinetic energy 84% Ca), 1.29 from that at 239 cm⁻¹ (82% O and 14% Ca) and 0.69 from that at 302 cm⁻¹ (90% O). The lowest vibration that adds 0.1 or more is at 145 cm⁻¹ (94% O), and adds 0.36. The polar vibrations' mean frequency, weighted by what each adds and taken over inverse squares, is 214 cm⁻¹.", "Optical vibrations at Γ, without the longitudinal shift, run from 85 to 949 cm⁻¹, and number 33. The lowest one's kinetic energy is 84% W and 15% O, and the highest one's 100% O. With the field that a long polar wave brings, the polar vibrations reach 922 cm⁻¹ at most, so the highest frequency is still the 949 of one that isn't polar."]}, "run_times": {"this_calculation": ["Our DFT code, PBE0 DFPT Γ-point phonons with their ground state (12 atoms, 32 k-points): 21 min on 16 vCPUs (Intel Xeon).", "Our DFT code, r²SCAN DFPT Γ-point phonons with their ground state, 2 runs (12 atoms): 39 s (32 k-points) and 85 s (75 k-points) on 16 vCPUs (Intel Xeon).", "Our DFT code, PBE0 single point (12 atoms, 16 k-points): 35 s on 16 vCPUs (Intel Xeon).", "Our DFT code, PBE0 DFPT permittivity and Born charges with their ground state (12 atoms, 16 k-points): 61 s on 16 vCPUs (Intel Xeon).", "Together these used 6.6 vCPU-hours."]}}